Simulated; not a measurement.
{"formula": "SrTiO3", "space_group": "Pm-3m", "property": "the electronic and static permittivities, Born charges and optical vibrations at Γ", "method": {"name": "a repeat of the dielectric response, starting from the crystal as relaxed in r²SCAN", "program": "VASP 6.6.1", "run_in": "r²SCAN", "the_first_calculation_was_run_in": "r²SCAN", "as_run": ["VASP calculated the response to a field from finite fields, and the vibrations at Γ from displacements in r²SCAN, for the crystal as our DFT code relaxed it."], "by_quantity": ["birefringence: r²SCAN, of the electrons alone, at long wavelengths; in size", "refractive index: r²SCAN, of the electrons alone, at long wavelengths"], "the_first_calculation_in_general": "Perturbation theory gives the electronic permittivity and, except in most magnets, the Born charges. Where it can't take the ground state's functional, another stands in. Harmonic vibrations give the ions' part. Against measurements, r²SCAN's electronic permittivity was typically 5% off (HSE06's 2%), at worst 31% high or 66% low, and the top frequency 3%. Across 120 crystals, r²SCAN's static permittivity was typically 4% off below 20, and 21% above. Our DFT code gives the electrons' response and force constants. A repeat uses VASP. Our own scripts take slopes where runs give only forces or Berry phases, impose symmetry and sum rules, find the modes, and apply Gonze and Lee's formulas.", "caveats": ["VASP's response to a field is on a fixed k-mesh, and unlike our DFT code's has no test of its own error."]}, "notes": ["VASP calculated the response to a field from finite fields, and the vibrations at Γ from displacements in r²SCAN, for the crystal as our DFT code relaxed it.", "VASP's response to a field is on a fixed k-mesh, and unlike our DFT code's has no test of its own error. We set its finite fields up to 2.5 times as strong as those from which VASP warns of tunnelling."], "caution": "Some of these results are doubtful; see the notes after them.", "values": {"electronic_permittivity": 5.63, "static_permittivity": null, "refractive_index": 2.373, "birefringence": 0, "lowest_optical_vibration_at_Γ_in_cm⁻¹": -80, "highest_vibration_at_Γ_without_the_longitudinal_shift_in_cm⁻¹": 536, "highest_vibration_at_Γ_with_the_longitudinal_shift_in_cm⁻¹": 772}, "structure": {"cell": {"a": 3.907}, "sites": [["Sr", "1a", 0, 0, 0], ["Ti", "1b", 0.5, 0.5, 0.5], ["O", "3c", 0, 0.5, 0.5]], "relaxed_in": "r²SCAN", "starting_structure": "a measured one from the Crystallography Open Database"}, "notes_on_the_results": {"notes": ["Electronic permittivity ε∞, with the ions held: 5.63. Well below the gap and above the vibrations, the mean gives a refractive index of 2.373.", "Born charges in e, as means over directions: Sr +2.52, Ti +7.12, O −3.21 (principal values −5.67, −1.99 and −1.99).", "The static permittivity is too unsure to count as a result. A vibration at Γ is imaginary, at 80i cm⁻¹, so in r²SCAN the crystal would distort, unless zero-point motion or heat holds it. The ions' response holds only at a minimum. Moving the atoms along the vibration at 80i cm⁻¹ would lower the space group to P4mm, R3m or Amm2, or further, depending on how its components are combined. From the electrons and the real vibrations alone, the static permittivity would be 8.37.", "Optical vibrations at Γ, without the longitudinal shift, in cm⁻¹: 80i* (×3), 162* (×3), 250 (×3), 536* (×3). Those marked * are infrared-active. The lowest one's kinetic energy is 67% O and 28% Ti, and the highest one's 100% O. With the field that a long polar wave brings, the highest frequency in any direction is 772 cm⁻¹, and that vibration's kinetic energy is 78% O and 20% Ti.", "VASP gives no static permittivity. The ions' response is given only at a minimum."], "on_the_method": {"caveats": ["The static permittivity is too unsure to count as a result. A vibration at Γ is imaginary, at 80i cm⁻¹, so in r²SCAN the crystal would distort, unless zero-point motion or heat holds it."]}}, "run_times": {"this_calculation": ["VASP, r²SCAN finite-field permittivity and Born charges with their ground state (5 atoms, 7×7×7 k-mesh): 36 min on 16 vCPUs (AMD EPYC).", "VASP, r²SCAN forces in one displaced cell for Γ phonons, 8 runs (5 atoms, 256 k-points): 28 to 83 s each on 16 vCPUs, summing to 5.9 min.", "Together these used 11 vCPU-hours."]}}